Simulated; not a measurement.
{"formula": "Mg2ZnP2", "space_group": "P3m1", "property": "point defect", "of": {"defect": "Li on Zn's site"}, "method": {"name": "r²SCAN supercell at one k-point, searched from several starting structures in PBEsol, corrected for its size, and set against HSE06's band edges", "program": "VASP 6.6.1, with our DFT code for the band edges and the permittivity, and pydefect 0.10.1 for the correction", "known_error": "Twenty-four acceptors' levels were 0.26 eV from measured ones on average, and mostly too deep; formation energies were 0.5 eV off for Schottky and Frenkel pairs, nearly all in halides, and a like calculation of neutral oxygen vacancies was 0.8 eV off."}, "notes": ["Charges from +1 to −1 were calculated, in a supercell of 50 atoms whose images lie 9.6 Å apart. There, at one mean-value k-point, away from Γ, VASP relaxed nine defect structures with PBEsol, and then, with r²SCAN, the best at each charge that the defect held. A relaxation stops, often at its first step in the second functional, once it is predicted to gain under 4 meV more in the first or 8 meV in the second, and that gain is counted. One that runs out of steps may have up to 50 meV left. The size correction (after Kumagai and Oba) uses a static permittivity of 22 to 26 by axis.", "Only the nearest neighbours are listed, so longer bonds may be left out.", "The remaining notes are on the crystal's structure and ground state.", "The gap in r²SCAN is typically 20 to 30% too narrow, by our tests."], "caution": "Some of these results are doubtful; see the notes after them.", "structure": {"cell": {"a": 4.015, "c": 6.551}, "sites": [["Mg", "1a", 0, 0, 0], ["Mg", "1b", "1/3", "2/3", 0.3596], ["Zn", "1c", "2/3", "1/3", 0.7272], ["P", "1a", 0, 0, 0.6099], ["P", "1c", "2/3", "1/3", 0.1335]], "relaxed_in": "r²SCAN", "starting_structure": "a calculated one from the Materials Project"}, "values": {"host_band_gap_eV": 1.65, "stable_charges": [0, -1], "transition_levels": [{"charges": "0/-1", "above_valence_band_eV": 0.01, "below_conduction_band_eV": 1.64, "kind": "shallow acceptor"}], "formation_energy_with_fermi_level_at_valence_band_top_eV": {"0": 1.08, "-1": 1.09}, "formation_energy_with_fermi_level_in_mid_gap_eV": 0.26, "growth_for_these_energies": {"favours_the_defect": "most", "chemical_potentials_from_elements_at_0_K_eV": {"Li": -1.32, "Zn": -0.3}, "in_equilibrium_with": ["the phases into which the crystal would decompose, in its place", "solid Mg₃P₂ from the Materials Project", "solid MgZn₂P₂ (structure by analogy)", "solid ZnP₂ from the Materials Project", "solid LiZnP from the Materials Project"]}}, "ground_state": {"method": "r²SCAN", "program": "our DFT code", "energy_above_hull_meV_per_atom": 15, "magnetic_order": "none"}, "notes_on_the_results": {"notes": ["Aligned by the mean electrostatic potential, HSE06's valence-band top lies 0.27 eV below r²SCAN's, and its conduction-band bottom 0.02 eV above r²SCAN's, whose gap is 1.36 eV with the supercell's settings. Unless it is said below, a deep level stays put while those edges move, so its depth changes by that edge's shift.", "The level (0/−1) is shallow: no deeper state of its hole was found by a search that began in PBEsol, and a hydrogen-like model with a calculated band mass of 0.4 free-electron masses binds it by under 0.01 eV.", "At a charge of −1, it has 4 P at 2.50 to 2.83 Å and 3 Mg at 2.94 to 2.98 Å, where Zn had 4 P at 2.44 to 2.66 Å and 3 Mg at 2.93 Å.", "These energies put the crystal 15 meV per atom above its competing phases of other formulas, which is within the functional's error, so it is taken as level with them, which narrows the chemical potentials' range or fixes them.", "With the Fermi level at the valence-band top, the formation energy is 2.29 eV at a charge of +1. By these runs that charge is never stable, and in a larger cell the defect may not keep it.", "With the Fermi level less than 0.56 eV below the conduction-band bottom its energy is below zero, so it would form until it had pushed the Fermi level back."]}, "run_times": {"this_property": ["Our DFT code, r²SCAN single point (5 atoms, 144 k-points): 5 s on 4 vCPUs (AMD EPYC).", "Our DFT code, HSE06 single point with band energies (5 atoms, 196 k-points, bands at 3 k-points): 33 s on 16 vCPUs (AMD EPYC).", "Our DFT code, r²SCAN single point with band energies (5 atoms, 243 k-points, bands at 4 k-points): 6 s on 4 vCPUs (AMD EPYC).", "Our DFT code, r²SCAN DFPT Γ-point phonons, permittivity and Born charges with their ground state (5 atoms, 196 k-points, 600-point k-mesh for the density and further k-points of its own for the field's response): 52 s on 4 vCPUs (AMD EPYC 9R45).", "pydefect, finite-size charge corrections, 8 runs: 2 to 3 s each on 4 vCPUs (AMD EPYC), summing to 20 s.", "Its runs, timed or not, include those on the perfect crystal, and any on an element, but not those behind its hull of competing phases."]}}